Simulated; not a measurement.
{"formula": "Cs2LiTi3F12", "space_group": "R-3m", "property": "refractive index and optical absorption", "method": {"name": "r²SCAN+U by independent particles, moved to HSE06's gap, without excitons, local fields, phonons or spin–orbit coupling", "program": "dft", "known_error": "We have no test on magnets, and in our tests on 54 other crystals with direct gaps over 1.2 eV, it missed the refractive index measured below the gap by 3% on average."}, "notes": ["In a magnet one shift for all transitions is crude, and those within an ion's own shell, which colour many such crystals, are missing.", "The onsets share the error of HSE06's gap. In our tests on 44 magnetic insulators of 3d metals, HSE06 missed the measured gap, mostly an edge of absorption, by 0.7 eV on average, and was usually too wide.", "Coordinates of k are in the reciprocal axes of the conventional cell.", "The remaining notes are on the crystal's structure and ground state.", "In our tests on five chlorides and bromides, the gap in r²SCAN with a U was up to 1.5 eV too narrow. We have tested no fluoride, whose gap may be several eV too narrow.", "r²SCAN+U can choose the wrong magnetic order, or give one to a crystal that really has none.", "A U can give moments to a compound with one d electron that really has none, as it does the metal SrVO₃, and VO₂, whose ions really pair."], "caution": "Some of these results are doubtful; see the notes after them.", "values": {"refractive_index_at_long_wavelengths": 1.51, "electronic_permittivity": 2.27, "refractive_index_at_589_nm": 1.52, "refractive_index_at_589_nm_by_polarisation": {"across c": 1.5, "along c": 1.55}, "birefringence_at_long_wavelengths": 0.052, "birefringence_at_589_nm": 0.053, "abbe_number": 53, "onset_of_direct_absorption_at_1_per_μm_eV": 3.52, "onset_above_band_gap_eV": 0.21, "onset_of_direct_absorption_at_10_per_μm_eV": 7.97, "direct_absorption_at_589_nm_per_μm": 0, "efficiency_of_an_ideal_solar_cell_0.5_μm_thick_by_direct_absorption_percent": 1.0}, "structure": {"cell": {"a": 7.504, "c": 17.696}, "sites": [["Cs", "6c", 0, 0, 0.3699], ["Li", "3a", 0, 0, 0], ["Ti", "9d", 0.5, 0, 0.5], ["F", "18h", 0.1295, 0.8705, 0.9363], ["F", "18h", 0.1315, 0.8685, 0.1916]], "relaxed_in": "r²SCAN+U (U = 1.4 eV on Ti)", "starting_structure": "a calculated one from the Alexandria database"}, "ground_state": {"method": "r²SCAN+U", "program": "dft", "energy_above_hull_meV_per_atom": 0, "magnetic_order": "ferromagnetic", "kind_of_order_is_decided_in_this_method": false}, "notes_on_the_results": {"notes": ["Every transition is moved up by 1.27 eV, which makes the least direct gap 3.30 eV, as in HSE06. That is also its band gap.", "The transition across r²SCAN+U's least direct gap, at the zone-boundary point k = (0, 0, 1.5), is forbidden or nearly so: its Kane energy 2|p|²/m is under 0.01 eV. No transition at that point up to 3.0 eV higher has a mean Kane energy of 1 eV.", "Some polarisation reaches 1 per μm at 3.51 eV, but from 4.05 to 5.14 eV none does, and only at 7.89 eV do they all. By axis, it is first reached at 3.51 eV across c and 7.81 eV along c. In between, the strongest absorption falls back to 0.00 per μm, at 4.24 eV.", "Up to 10 eV, the mean ε₂, smoothed by 0.1 eV, has peaks of 0.16 at 3.7 eV, 0.14 at 5.8 eV, 1.1 at 8.1 eV and 1.6 at 8.8 eV.", "A weaker band lies below the main absorption, and the onset at 1 per μm may be either's.", "The remaining notes are on the crystal's structure and ground state.", "The magnetic order is undecided, since the lowest states are too close to rank with confidence."]}, "run_times": {"this_property": ["HSE06 single point with band energies (18 atoms, 3×3×3 k-mesh, bands at 3 k-points, spin-polarised): 45 s on 16 vCPUs (Intel Xeon).", "r²SCAN+U single point with independent-particle optics (18 atoms, 196 k-points, 98-point k-mesh for the optics, 147 bands, k·p interpolation between the k-points, spin-polarised): 64 s on 16 vCPUs (Intel Xeon).", "r²SCAN+U single point with independent-particle optics (18 atoms, 196 k-points, 1 k-point for the optics, 42 empty bands, spin-polarised): 27 s on 16 vCPUs (Intel Xeon).", "Together these used 36 vCPU-minutes."]}}